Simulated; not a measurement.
{"formula": "Rb8Au5Cl", "space_group": "I-4", "property": "Bader charges", "method": {"name": "r²SCAN, with Bader's analysis of the density", "program": "our DFT code", "known_error": "In our tests on over 100 crystals, our DFT code's and VASP's mean charges of an element differed by 0.01 e in the median, and by about 0.3 e at most, in perchlorates, where our DFT code's match a calculation with all the electrons."}, "notes": ["A Bader charge is not an oxidation state: in a salt it's usually smaller, and in an alloy it also counts how the atoms share the space.", "Our own script averages the atoms' charges, and gives any maximum of the density on a bond between two like atoms of a non-metal or metalloid to those atoms.", "Electrons between the atoms, as in an electride, count as an atom's unless the density has a maximum there.", "The values leave out spin–orbit coupling."], "values": {"mean_charges_e": {"Rb": 0.74, "Au": -1.01, "Cl": -0.89}, "mean_basin_volumes_Å3": {"Rb": 30.5, "Au": 51.7, "Cl": 41.3}}, "structure": {"cell": {"a": 10.283, "c": 10.28}, "sites": [["Rb", "8g", 0.0723, 0.1816, 0.2979], ["Rb", "8g", 0.0746, 0.3264, 0.9505], ["Au", "2a", 0, 0, 0], ["Au", "8g", 0.125, 0.2497, 0.6238], ["Cl", "2c", 0, 0.5, 0.25]], "relaxed_in": "r²SCAN", "starting_structure": "a calculated one from the Alexandria database"}, "ground_state": {"method": "r²SCAN", "program": "our DFT code", "energy_above_hull_meV_per_atom": 41, "magnetic_order": "none"}, "notes_on_the_results": {"notes": ["The remaining notes are on the crystal's structure and ground state.", "The ground state's Fermi level lies about 0.2 eV above a gap of about 2.9 eV, with 2 electrons between them for every 14 atoms."]}, "run_times": {"this_property": ["Our DFT code, r²SCAN single point with Bader charges (14 atoms, 192 k-points): 25 s on 16 vCPUs (Intel Xeon)."]}}